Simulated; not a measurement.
{"formula": "W4Cr3", "space_group": "I4/mmm", "property": "electric field gradients and quadrupole couplings", "method": {"name": "r²SCAN", "program": "dft", "known_error": "In our tests on 74 crystals, none a known magnet or with a U, 83 quadrupole couplings lay typically 10% from the measured ones, but small ones can be far off, and in four salts with nearly degenerate d orbitals Fe's Mössbauer splittings were mostly 1.6 to 3 times too large."}, "notes": ["The gradients are for atoms at rest. Vzz is the tensor's principal value of largest size. A coupling is the size of eQVzz/h, for the isotope's tabulated quadrupole moment Q (Stone, IAEA, INDC(NDS)-0833, 2021). A site's number counts its element's sites in the structure's order.", "Spin–orbit coupling is left out, which can move the gradients at and beside W. In our tests it moved some heavy elements' by next to nothing, and Bi's in Bi₂Se₃ by over half.", "We haven't compared a gradient at W1 and W2 with measurement, so the known error doesn't cover it.", "The gradients are those of the magnetic state, whose order, uneven filling of the orbitals or slight distortion can give a site a gradient or an asymmetry that the structure's symmetry forbids. Where it makes a site's atoms differ, the largest is given. An NQR line leaves out the hyperfine field of that order, which would split it.", "The remaining notes are on the crystal's structure and ground state.", "r²SCAN puts the magnetic metals Cr, Fe and Co too low in energy beside many of their compounds, so one that has been made can seem unstable, most of all where that element is among its competing phases.", "r²SCAN can give a metal moments that are too large, or that the real one lacks, and can choose the wrong order."], "caution": "Some of these results are doubtful; see the notes after them.", "structure": {"cell": {"a": 3.067, "c": 21.365}, "sites": [["W", "4e", 0, 0, 0.1453], ["W", "4e", 0, 0, 0.4297], ["Cr", "2a", 0, 0, 0], ["Cr", "4e", 0, 0, 0.2847]], "relaxed_in": "r²SCAN", "starting_structure": "a calculated one from the Alexandria database"}, "values": {"sites": {"W1": {"Vzz_1e21_V_per_m2": 5.53, "asymmetry": 0.0}, "W2": {"Vzz_1e21_V_per_m2": 0.44, "asymmetry": 0.0}, "Cr1": {"Vzz_1e21_V_per_m2": -0.29, "asymmetry": 0.0, "Vzz_axis": "along c", "isotope": "53Cr", "quadrupole_coupling_size_MHz": 1.05, "highest_NQR_line_MHz": 0.524}, "Cr2": {"Vzz_1e21_V_per_m2": -1.47, "asymmetry": 0.0, "Vzz_axis": "along c", "isotope": "53Cr", "quadrupole_coupling_size_MHz": 5.32, "highest_NQR_line_MHz": 2.66}}}, "ground_state": {"method": "r²SCAN", "program": "dft", "energy_above_hull_meV_per_atom": 172, "magnetic_order": "antiferromagnetic"}, "notes_on_the_results": {"notes": ["At Cr1, a coarser mesh of k-points changes the gradient by 13%.", "By Löwdin's projections, Cr1's d orbitals hold 5.22 electrons, and dxy + dx²−y² − (dxz + dyz)/2 − dz² is −0.01, with z along the axis of Vzz; Cr2's d orbitals hold 5.11 electrons, and dxy + dx²−y² − (dxz + dyz)/2 − dz² is −0.03, with z along the axis of Vzz. These counts move charge from anions to cations, so they compare only between sites with like neighbours, and to about 0.03 electron. A positive imbalance makes Vzz more positive, but uneven p orbitals, which aren't counted, often outweigh it.", "At W1 and W2, a coarser mesh of k-points may change the gradient by up to a quarter, or by 0.04 × 10²¹ V/m² where it is small."]}, "run_times": {"this_property": ["r²SCAN single point with electric field gradients, 2 runs (14 atoms, spin-polarised): 44 s (900 k-points) and 44 s (512 k-points) on 16 vCPUs (Intel Xeon).", "r²SCAN single point (14 atoms, 512 k-points, spin-polarised): 47 s on 16 vCPUs (Intel Xeon).", "Together these used 36 vCPU-minutes."]}}